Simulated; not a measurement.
{"formula": "RbNa2(CO3)2", "space_group": "C2/m", "property": "relaxed structure and formation energy", "method": {"name": "r²SCAN", "program": "dft", "known_error": "On oxides and halides in our tests, it missed measured formation enthalpies by 0.07 eV per atom and volumes by 1% on average. Its competing phases and elements may have used any of our builds. Put on one zero, their energies agreed within 0.13 meV per atom in nine of ten, but about one magnetic run in fifty ended in another state."}, "notes": ["A learned potential took the relaxation's first steps, and DFT finished it. No distortion of lower symmetry was looked for, except any that an order of spins or orbitals brings, so the crystal may be unstable against one.", "The hull is built from a list of measured and predicted phases of these elements, in the same method. Most of those were relaxed by a learned potential and then loosely by DFT, which in a few left the potential's cell as it was.", "The states at the Fermi level are averaged over about 0.1 eV.", "A label such as O1 counts that element's sites, in the structure's order.", "The formation energy is relative to bcc Rb, bcc Na, graphite and O₂ molecules.", "Our list of phases has no other structure of this formula, so none was compared.", "r²SCAN can give a metal moments that are too large, or that the real one lacks, and can choose the wrong order."], "caution": "Some of these results are doubtful; see the notes after them.", "structure": {"cell": {"a": 10.399, "b": 5.823, "c": 5.948, "beta": 115.74}, "sites": [["Rb", "2a", 0, 0, 0], ["Na", "4i", 0.3191, 0, 0.6969], ["C", "4i", 0.3516, 0, 0.2565], ["O", "4i", 0.4321, 0, 0.1449], ["O", "8j", 0.1897, 0.3111, 0.6869]], "relaxed_in": "r²SCAN", "before_relaxation": {"source": "a calculated one from the Alexandria database", "space_group": "C2/m", "cell": {"a": 10.472, "b": 5.943, "c": 6.144, "beta": 114.66}, "sites": [["Rb", "2a", 0, 0, 0], ["Na", "4i", 0.3192, 0, 0.6973], ["C", "4i", 0.3496, 0, 0.2546], ["O", "4i", 0.4309, 0, 0.1449], ["O", "8j", 0.1923, 0.3132, 0.6896]]}}, "values": {"formation_energy_eV_per_atom": -1.674, "energy_above_hull_meV_per_atom": 69, "cohesive_energy_eV_per_atom": 4.87, "band_gap_eV": 0.0, "states_at_fermi_level_per_eV_per_atom": 0.44, "unenhanced_sommerfeld_coefficient_mJ_per_K2_per_mol_of_atoms": 1.03, "density_g_per_cm3": 2.57, "volume_Å3_per_atom": 14.75, "magnetic_order": "ferromagnetic", "kind_of_order_is_decided_in_this_method": false, "net_moment_μB_per_formula_unit": 1.0, "dimensions_of_bonding": 3, "is_polar": false, "nearest_neighbours_Å": {"C–O": 1.27, "Na–O": 2.24, "Rb–O": 3.14}, "neighbours": {"Rb": "12 O (4 at 3.14, 4 at 3.20 and 4 at 3.72 Å), 2 C at 3.29 Å and 4 Na at 3.51 Å [4 more C at 3.90 Å]", "Na": "6 O at 2.24 to 2.50 Å", "C": "3 O (1 at 1.27 and 2 at 1.28 Å) and 1 Rb at 3.29 Å", "O1": "1 C at 1.27 Å, 2 Na at 2.34 and 2.40 Å and 2 Rb at 3.20 Å", "O2": "1 C at 1.28 Å, 2 Na at 2.24 and 2.50 Å and 2 Rb at 3.14 and 3.72 Å"}, "shortest_distances_of_other_pairs_Å": {"Na–C": 2.78, "Na–Na": 3.62}, "lowest_mixture_of_other_formulas": [{"formula": "Na2CO3", "space_group": "P2_1/c", "share_of_atoms": 0.545, "formation_energy_eV_per_atom": -1.877, "structure_is_by_analogy": true}, {"formula": "Rb2C2O5", "space_group": "P2_1", "share_of_atoms": 0.409, "formation_energy_eV_per_atom": -1.755, "structure_is_from": "our own calculations"}, {"formula": "O2", "space_group": "C2/m", "share_of_atoms": 0.045, "formation_energy_eV_per_atom": -0.028, "structure_is_from": "the Materials Project"}], "energy_above_that_mixture_meV_per_atom": 69}, "notes_on_the_results": {"notes": ["A rougher run with slight opposed spins ended close enough in energy to parallel spins that those may not be the lowest, so the kind of order isn't decided.", "Through its 6 O, Na shares edges with 3 Na and 1 C, and corners with 4 C. Through its 3 O, C shares an edge with 1 Na, and corners with 4 Na. That count leaves out Rb.", "Its Fermi level lies about 0.2 eV above a gap of about 0.4 eV, with 1 electron between them for every 11 atoms, and about 0.2 eV below a gap of about 4.6 eV, with 1 hole between them for every 11 atoms. The crystal's carriers and moments are those of holes in its anions' p bands. A functional without exact exchange spreads such holes too far, and so can a hybrid on the same symmetric structure. A real crystal would probably trap them, on single anions or in bonds between two, and not be a magnetic metal."]}, "run_times": {"relaxation_and_ground_state": ["The learned potential PET-MAD, first guess at the structure, which DFT may not use (11 atoms): 8 s on 4 vCPUs (AMD EPYC).", "r²SCAN single point, 9 runs (11 atoms): from 9 s (60 k-points, spin-polarised) to 30 s (120 k-points, spin-polarised, light settings) on 4 vCPUs (Intel Xeon), summing to 2.6 min.", "r²SCAN single point, 4 runs: from 8 s (22 atoms, 60 k-points, spin-polarised, light settings) to 15 s (11 atoms, 567 k-points, spin-polarised) on 16 vCPUs (Intel Xeon), summing to 44 s.", "r²SCAN relaxation, 2 runs (11 atoms, 245 k-points): 6 s (5 steps) and 20 s (spin-polarised, 6 steps) on 16 vCPUs.", "r²SCAN single point with band energies, 2 runs (11 atoms, 567 k-points, spin-polarised): 12 s (bands at 44 k-points) and 31 s (bands at 364 k-points) on 16 vCPUs.", "Together these used 41 vCPU-minutes."]}}